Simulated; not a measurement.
{"formula": "AgZnF3", "space_group": "R-3c", "property": "orbital make-up of the electronic states", "method": {"name": "r²SCAN, with Löwdin's projections of the states", "program": "our DFT code", "known_error": "In our tests on 61 crystals, our DFT code and VASP agreed within 0.05 eV on a centre and 1 point on a share nine times in ten, but another choice of orbitals often changes a share by 10 to 60% of itself, and typically moves a centre by 0.1 eV, or by 0.3 for an early metal's d and 0.7 for a metal's p."}, "notes": ["Our DFT code projects the states on free atoms' orbitals, made orthogonal by Löwdin's method, and our own script averages over energy, so counts and shares are approximate.", "A shell's centre is the mean energy of the middle 80% of its filled states, over all its element's atoms, and its marks are the means around their 10% and 90% points. Its count includes its share of the bonds, so a formally empty shell has one too.", "What a shell has below the lowest energy that is counted, as in the 2s bands of N, O and F, is left out, so its count can be short.", "In our tests against measurement (in arXiv:1505.05245 and arXiv:2007.11150), r²SCAN put the d states of Zn and Cd 1.6 to 3.2 eV too high.", "Energies are from the valence-band top, and states are counted down to −12 eV, or −17 for Zn 3d. A shell may have gaps between its marks, so its centre is a mean and needn't be a level. Weight in a distant band can pull a mark far out, and the centre too.", "The shares of the highest filled and the lowest empty state are means over any states that are degenerate with them. Those within 0.3 eV can differ, since a flatter band nearby can outweigh that state.", "The remaining notes are on the crystal's structure and ground state.", "r²SCAN puts Cu's and Ag's filled d levels too high, so such a compound's gap is typically 1 to 2 eV too narrow, and can close."], "caution": "Some of these results are doubtful; see the notes after them.", "structure": {"cell": {"a": 5.628, "c": 13.583}, "sites": [["Ag", "6a", 0, 0, 0.25], ["Zn", "6b", 0, 0, 0], ["F", "18e", 0.4259, 0, 0.25]], "relaxed_in": "r²SCAN", "starting_structure": "a calculated one from the Alexandria database"}, "values": {"filled_shells": {"Ag 4d": {"electrons_per_atom": 10.0, "centre_eV": -0.39, "lower_mark_eV": -2.0, "upper_mark_eV": -0.1}, "Zn 3d": {"electrons_per_atom": 10.0, "centre_eV": -3.75, "lower_mark_eV": -5.5, "upper_mark_eV": -1.9}, "F 2p": {"electrons_per_atom": 5.8, "centre_eV": -3.6, "lower_mark_eV": -5.6, "upper_mark_eV": -1.3}}, "shares_within_0.3_eV_of_the_valence_band_top_percent": {"Ag 4d": 84, "F 2p": 15, "Zn 3d": 1, "the rest": 1}, "shares_within_0.3_eV_of_the_conduction_band_bottom_percent": {"F 2p": 3, "Ag 4d": 1, "the rest": 97}, "shares_of_the_highest_filled_state_percent": {"Ag 4d": 82, "F 2p": 17, "Zn 3d": 1}, "shares_of_the_lowest_empty_state_percent": {"Ag 4d": 1, "the rest": 99}}, "ground_state": {"method": "r²SCAN", "program": "our DFT code", "energy_above_hull_meV_per_atom": 0, "magnetic_order": "none"}, "notes_on_the_results": {"notes": ["The rest of the states lies in shells that aren't named, such as most elements' outer s, or in no orbital, as between the atoms. At the conduction-band bottom it is so large that the named shells are a poor description. Most metals' empty p shells aren't projected on, so their neighbours' counts and shares take in part of that weight.", "The remaining notes are on the crystal's structure and ground state.", "Learned potentials relaxed some other structures of this formula and put them higher, and DFT didn't calculate them, so one may still be lower."]}, "run_times": {"this_property": ["Our DFT code, r²SCAN single point with density of states (10 atoms, 6×6×6 k-mesh, 12×12×12 k-mesh for the density of states): 11 s on 16 vCPUs (AMD EPYC)."]}}